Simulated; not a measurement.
{"formula": "SrSnSiS4", "space_group": "P2_1/m", "property": "band gap", "method": {"name": "HSE06, without phonons or spin–orbit coupling, but for the values that name the coupling", "program": "dft", "known_error": "In our tests on 150 semiconductors to which it gave 1 to 4 eV, HSE06 missed the measured gap by 0.3 eV on average, and was up to about 1 eV too narrow in ionic ones."}, "notes": ["HSE06's band edges were sought on its k-mesh, at points where the ground state's bands lie at or near their edges, and where its own levels pointed to a narrower gap. So a place that symmetry doesn't fix is usually taken from those bands, and is only rough.", "The change that spin–orbit coupling makes to the gap is from HSE06 made self-consistent with it.", "Coordinates of k are in the reciprocal axes of the conventional cell."], "structure": {"cell": {"a": 6.546, "b": 6.534, "c": 8.404, "beta": 107.64}, "sites": [["Sr", "2e", 0.2242, 0.25, 0.0427], ["Sn", "2e", 0.2343, 0.25, 0.5496], ["Si", "2e", 0.7807, 0.25, 0.2152], ["S", "2e", 0.5725, 0.25, 0.3601], ["S", "2e", 0.6455, 0.25, 0.9542], ["S", "4f", -0.0033, -0.0004, 0.7177]], "relaxed_in": "r²SCAN", "starting_structure": "a calculated one from the Alexandria database"}, "values": {"band_gap_eV": 2.75, "gap_type": "indirect", "valence_top_at": "near k = (0.02, 0.4, 0.48)", "conduction_bottom_at": "Γ", "least_direct_gap_eV": 3.01, "least_direct_gap_at": "Γ", "band_gap_with_spin_orbit_eV": 2.72, "least_direct_gap_with_spin_orbit_eV": 2.97}, "ground_state": {"method": "r²SCAN", "program": "dft", "energy_above_hull_meV_per_atom": 44, "band_gap_eV": 2.31, "band_gap_with_spin_orbit_eV": 2.28, "magnetic_order": "none"}, "run_times": {"this_property": ["HSE06 single point with band energies, 2 runs (14 atoms): 14 s (12 k-points, bands at 1 k-point) and 26 s (30 k-points, bands at 10 k-points) on 16 vCPUs (AMD EPYC).", "HSE06+SOC single point with band energies (14 atoms, 12 k-points, bands at 1 k-point): 73 s on 16 vCPUs (AMD EPYC).", "Together these used 30 vCPU-minutes."]}}